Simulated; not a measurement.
{"formula": "K2Pb2S3", "space_group": "I2_13", "property": "orbital make-up of the electronic states", "method": {"name": "r²SCAN+rVV10, with Löwdin's projections of the states", "program": "our DFT code", "known_error": "In our tests on 61 crystals, our DFT code and VASP agreed within 0.05 eV on a centre and 1 point on a share nine times in ten, but another choice of orbitals often changes a share by 10 to 60% of itself, and typically moves a centre by 0.1 eV, or by 0.3 for an early metal's d and 0.7 for a metal's p."}, "notes": ["Our DFT code projects the states on free atoms' orbitals, made orthogonal by Löwdin's method, and our own script averages over energy, so counts and shares are approximate.", "A shell's centre is the mean energy of the middle 80% of its filled states, over all its element's atoms, and its marks are the means around their 10% and 90% points. Its count includes its share of the bonds, so a formally empty shell has one too.", "Energies are from the valence-band top, and states are counted down to −17 eV. A shell may have gaps between its marks, so its centre is a mean and needn't be a level. Weight in a distant band can pull a mark far out, and the centre too.", "The shares of the highest filled and the lowest empty state are means over any states that are degenerate with them. Those within 0.3 eV can differ, since a flatter band nearby can outweigh that state.", "The rest of the states lies in shells that aren't named, such as most elements' outer s, or in no orbital, as between the atoms. Most metals' empty p shells aren't projected on, so their neighbours' counts and shares take in part of that weight.", "These states are calculated without spin–orbit coupling, which would split Pb 6p.", "The remaining notes are on the crystal's structure and ground state.", "Without spin–orbit coupling, the gap in r²SCAN+rVV10 of a compound of Pb, Bi or Po can be far wider than the real one, as it is in PbTe and Bi₂Te₃.", "With spin–orbit coupling a gap in r²SCAN+rVV10 is usually too narrow, so it needn't be nearer the real one than the gap without."], "values": {"filled_shells": {"K 3p": {"electrons_per_atom": 6.0, "centre_eV": -12.63, "lower_mark_eV": -12.9, "upper_mark_eV": -12.1}, "Pb 6s": {"electrons_per_atom": 1.8, "centre_eV": -6.9, "lower_mark_eV": -10.2, "upper_mark_eV": -2.2}, "Pb 6p": {"electrons_per_atom": 1.7, "centre_eV": null, "lower_mark_eV": null, "upper_mark_eV": -0.7}, "S 3p": {"electrons_per_atom": 4.9, "centre_eV": -1.22, "lower_mark_eV": -3.6, "upper_mark_eV": -0.4}}, "shares_within_0.3_eV_of_the_valence_band_top_percent": {"S 3p": 69, "Pb 6p": 17, "Pb 6s": 11, "the rest": 2}, "shares_within_0.3_eV_of_the_conduction_band_bottom_percent": {"Pb 6p": 75, "S 3p": 8, "Pb 6s": 1, "the rest": 16}, "shares_of_the_highest_filled_state_percent": {"S 3p": 68, "Pb 6p": 18, "Pb 6s": 12, "the rest": 2}, "shares_of_the_lowest_empty_state_percent": {"Pb 6p": 78, "S 3p": 5, "the rest": 16}}, "structure": {"cell": {"a": 9.415}, "sites": [["K", "8a", 0.0538, 0.0538, 0.0538], ["Pb", "8a", 0.2789, 0.2789, 0.2789], ["S", "12b", 0.3398, 0, 0.25]], "relaxed_in": "r²SCAN+rVV10", "starting_structure": "a calculated one, made by putting other elements into a structure from the Materials Project or the Crystallography Open Database and relaxing it with the learned potential PET-OMat"}, "ground_state": {"method": "r²SCAN+rVV10", "program": "our DFT code", "energy_above_hull_meV_per_atom": 44, "magnetic_order": "none"}, "notes_on_the_results": {"notes": ["Part of Pb 6p lies far down, among the s bands, which pull its lower mark down to −10.9 eV, and can pull its centre too, which comes out at −2.89 eV, so neither is given as a value.", "The highest energy at which K 3p holds most of the states is −12.49 eV, and the next band begins 0.25 eV above that.", "The remaining notes are on the crystal's structure and ground state.", "The crystal lies 44 meV per atom above another structure of this formula, one from our own calculations in space group Fdd2."]}, "run_times": {"this_property": ["Our DFT code, r²SCAN+rVV10 single point with density of states (14 atoms, 4×4×4 k-mesh, 9×9×9 k-mesh for the density of states): 27 s on 16 vCPUs (AMD EPYC)."]}}